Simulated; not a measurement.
{"formula": "MoRh4Pt2", "space_group": "P1", "property": "plasma frequency and Fermi velocity", "method": {"name": "r²SCAN", "program": "The DFT code and BoltzTraP2 26.3.1", "known_error": "In our tests on 28 metals, its plasma frequencies missed the measured ones by 13% in the median and were mostly too high, most of all in the magnets Fe and FeSn, at 1.7 and 2.6 times the measured."}, "notes": ["BoltzTraP2 interpolated the bands from 12122 irreducible k-points. The sums over the Fermi surface are at 300 K, without spin–orbit coupling. The plasma frequency is Drude's, unscreened. All electrons are taken to have one mean free path λ, which isn't calculated. Correlations that make electrons heavier are left out."], "structure": {"cell": {"a": 5.451, "b": 6.093, "c": 7.223, "alpha": 65.11, "beta": 67.87, "gamma": 77.09}, "sites": [["Mo", "1a", 0, 0, 0], ["Mo", "1a", 0.3571, 0.702, 0.4432], ["Rh", "1a", 0.1401, 0.2852, 0.5866], ["Rh", "1a", 0.2224, 0.4104, 0.8624], ["Rh", "1a", 0.2914, 0.5678, 0.1479], ["Rh", "1a", 0.4944, 0.9924, 0.0184], ["Rh", "1a", 0.5753, 0.1209, 0.2971], ["Rh", "1a", 0.6424, 0.2874, 0.576], ["Rh", "1a", 0.715, 0.4072, 0.8782], ["Rh", "1a", 0.9339, 0.8404, 0.7301], ["Pt", "1a", 0.0727, 0.1305, 0.3024], ["Pt", "1a", 0.4305, 0.8579, 0.7225], ["Pt", "1a", 0.7849, 0.5725, 0.1482], ["Pt", "1a", 0.8663, 0.701, 0.4346]], "relaxed_in": "r²SCAN", "starting_structure": "a calculated one from the Alexandria database"}, "values": {"plasma_frequency_eV": 3.46, "rms_fermi_velocity_1e5_m_per_s": 2.83, "resistivity_times_mean_free_path_1e-16_ohm_m2": 12.9, "lowest_plasma_frequency_eV": 2.68, "highest_plasma_frequency_eV": 4.49, "resistivity_times_mean_free_path_along_best_axis_1e-16_ohm_m2": 8.43, "resistivity_times_mean_free_path_along_worst_axis_1e-16_ohm_m2": 19.9}, "ground_state": {"method": "r²SCAN", "program": "dft", "energy_above_hull_meV_per_atom": 33, "magnetic_order": "none"}, "notes_on_the_results": {"notes": ["The plasma frequency is 4.49 eV at 4° from a, 2.95 at 14° from [1−1−1] and 2.68 at 18° from the normal to the ac plane, with a root mean square of 3.46. On their own k-mesh, these sums have 0.82 states per eV and atom at the Fermi level.", "The resistivity times λ is 8.43 × 10⁻¹⁶ Ω m² at 5° from a, 15.8 at 19° from [1−1−1] and 19.9 at 13° from the normal to the ac plane, with a harmonic mean of 12.9."]}, "run_times": {"this_property": ["r²SCAN single point with band energies, 30 runs (14 atoms, 245 k-points): from 39 s (bands at 211 k-points) to 3.0 min (bands at 320 k-points) on 16 vCPUs, summing to 44 min.", "BoltzTraP2, band interpolation and Boltzmann transport, 3 runs (14 atoms, 13 bands): from 5 s (211 irreducible k-points) to 14 s (1,497 irreducible k-points) on 4 vCPUs (AMD EPYC), summing to 27 s.", "BoltzTraP2, band interpolation and Boltzmann transport, 2 runs (14 atoms, 13 bands): 39 s (4,228 irreducible k-points) and 6.3 min (12,122 irreducible k-points) on 32 vCPUs.", "Together these used 15 vCPU-hours."]}}